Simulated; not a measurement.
{"formula": "ZrVGa2", "space_group": "Pnma", "property": "orbital make-up of the electronic states", "method": {"name": "r²SCAN, with Löwdin's projections of the states", "program": "our DFT code", "known_error": "In our tests on 61 crystals, our DFT code and VASP agreed within 0.05 eV on a centre and 1 point on a share nine times in ten, but another choice of orbitals often changes a share by 10 to 60% of itself, and typically moves a centre by 0.1 eV, or by 0.3 for an early metal's d and 0.7 for a metal's p."}, "notes": ["Our DFT code projects the states on free atoms' orbitals, made orthogonal by Löwdin's method, and our own script averages over energy, so counts and shares are approximate.", "A shell's centre is the mean energy of the middle 80% of its filled states, over all its element's atoms, and its marks are the means around their 10% and 90% points. Its count includes its share of the bonds, so a formally empty shell has one too.", "Energies are from the Fermi level, and states are counted down to −17 eV. A shell may have gaps between its marks, so its centre is a mean and needn't be a level. Weight in a distant band can pull a mark far out, and the centre too.", "Densities of states are of both spins, and are converged to about 5%, except beside narrow peaks and in dips. Those at the Fermi level are averaged over about 0.1 eV, so beside a steep edge they take in its tail.", "The rest of the states lies in shells that aren't named, such as most elements' outer s, or in no orbital, as between the atoms. Most metals' empty p shells aren't projected on, so their neighbours' counts and shares take in part of that weight."], "caution": "The crystal's structure or ground state is in some doubt; see the notes after the results.", "values": {"filled_shells": {"Zr 4d": {"electrons_per_atom": 3.1, "centre_eV": -2.02, "lower_mark_eV": -5.7, "upper_mark_eV": -0.4}, "V 3d": {"electrons_per_atom": 3.9, "centre_eV": -1.35, "lower_mark_eV": -3.3, "upper_mark_eV": -0.4}, "Ga 4s": {"electrons_per_atom": 1.0, "centre_eV": -6.98, "lower_mark_eV": -9.8, "upper_mark_eV": -3.4}, "Ga 4p": {"electrons_per_atom": 2.3, "centre_eV": -3.16, "lower_mark_eV": -7.5, "upper_mark_eV": -1.0}}, "states_at_the_fermi_level_per_eV_per_atom": 0.55, "mean_states_per_eV_per_atom_in_ranges_from_the_fermi_level": {"−1.5 to 0 eV": 0.82, "−0.3 to 0 eV": 0.55, "0 to 0.3 eV": 0.51, "0 to 1.5 eV": 0.64}, "shares_at_the_fermi_level_percent": {"V 3d": 47, "Zr 4d": 34, "Ga 4p": 14, "Ga 4s": 1, "the rest": 4}, "states_at_the_fermi_level_per_eV_per_atom_of_its_element": {"Zr 4d": 0.75, "V 3d": 1.02, "Ga 4s": 0.015, "Ga 4p": 0.15}}, "structure": {"cell": {"a": 7.092, "b": 3.722, "c": 10.192}, "sites": [["Zr", "4c", 0.2271, 0.25, 0.1953], ["V", "4c", 0.4517, 0.25, 0.9102], ["Ga", "4c", 0.0715, 0.25, 0.8403], ["Ga", "4c", 0.2883, 0.25, 0.4814]], "relaxed_in": "r²SCAN", "starting_structure": "a calculated one from the Alexandria database"}, "ground_state": {"method": "r²SCAN", "program": "our DFT code", "energy_above_hull_meV_per_atom": 89, "magnetic_order": "antiferromagnetic"}, "notes_on_the_results": {"notes": ["Within 1.5 eV of the Fermi level the density of states, per eV and atom and averaged over about 0.1 eV, is highest (1.16) at −1.30 eV. It stays above half of that from −2.73 to −0.28 eV, which reaches beyond those 1.5 eV. Within 1.5 eV of the Fermi level it is lowest (0.41) at +0.35 eV.", "The remaining notes are on the crystal's structure and ground state.", "Only some starts reach its moments, and DFT often gives such a metal moments that the real one lacks, so this one's may not be real."]}, "run_times": {"this_property": ["Our DFT code, r²SCAN single point with density of states (32 atoms, 90 k-points, 648-point k-mesh for the density of states, spin-polarised): 5.3 min on 16 vCPUs (Intel Xeon)."]}}